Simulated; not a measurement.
{"formula": "Sb2Se2S", "space_group": "R3m", "property": "phonon spectrum", "method": {"name": "harmonic phonons by finite displacements in r²SCAN+rVV10", "program": "Our DFT code for the forces and phonopy 4.13 for the interpolation, with our own scripts for the force constants and sums", "known_error": "In our tests of r²SCAN, 11 of 136 crystals with a measured structure had an imaginary mode, and in 7 crystals whose lowest mode was at 20i to 73i cm⁻¹, VASP's lay within 9 cm⁻¹ of it."}, "notes": ["The force constants are from frozen waves at 4 distinct wavevectors, on a superlattice that is at least 7 Å across.", "The LO–TO splitting is from Born charges and ε∞ found by perturbation theory in our DFT code with r²SCAN.", "The optical frequencies at Γ are without the shift of the longitudinal modes.", "The zone's boundary is listed only where a wave doubles the cell.", "The dispersion's lines are in the reciprocal axes of the conventional cell, and run from Γ up to the wave that doubles the primitive cell. A point with * is interpolated, which is least sure for the lowest branches, and can make a real mode imaginary. At ζ = 0 the longitudinal modes have their shift for that direction. On a superlattice under 10 Å across, a low mode with * can be off by half or more, as one was in our test of HfVGe.", "A negative frequency is an imaginary one.", "Wavevectors q are in the reciprocal axes of the conventional cell.", "The values leave out spin–orbit coupling.", "The remaining notes are on the crystal's structure and ground state.", "Without spin–orbit coupling, a narrow gap in r²SCAN+rVV10 of a compound of Sb, Te, Hg or Tl can be too wide as well as too narrow.", "With spin–orbit coupling a gap in r²SCAN+rVV10 is usually too narrow, so it needn't be nearer the real one than the gap without."], "caution": "Some of these results are doubtful; see the notes after them.", "values": {"has_imaginary_modes": true, "most_imaginary_frequency_cm-1": -20, "most_imaginary_at": "q = (0, 1/2, 1)", "highest_frequency_cm-1": 260, "optical_frequencies_at_gamma_cm-1": [48, 48, 67, 67, 95, 136, 136, 158, 176, 176, 205, 257], "highest_longitudinal_frequency_at_gamma_cm-1": 260, "frequencies_at_zone_boundary_cm-1": {"q = (0, 1/2, 1)": [-20, 43, 65, 70, 81, 88, 96, 113, 119, 137, 143, 158, 180, 186, 229], "q = (1/2, 0, 1/2)": [-4, 27, 66, 68, 79, 82, 98, 119, 123, 137, 138, 157, 178, 185, 230], "q = (0, 0, 3/2)": [17, 17, 32, 49, 49, 85, 85, 88, 134, 134, 168, 175, 175, 213, 259]}, "dispersion_cm-1": {"(ζ, 0, 0)": {"ζ = 0": [0, 0, 0, 48, 52, 67, 95, 135, 136, 156, 158, 176, 205, 225, 257], "ζ = 3/8*": [9, 44, 62, 68, 86, 92, 110, 118, 121, 135, 145, 152, 182, 192, 233], "ζ = 3/4*": [37, 51, 59, 60, 85, 103, 110, 119, 131, 138, 151, 161, 187, 214, 239], "ζ = 9/8*": [24, 36, 50, 51, 70, 86, 90, 130, 140, 147, 154, 168, 198, 220, 250], "ζ = 3/2": [-20, 43, 65, 70, 81, 88, 96, 113, 119, 137, 143, 158, 180, 186, 229]}, "(ζ, ζ, 0)": {"ζ = 0": [0, 0, 0, 48, 52, 67, 95, 135, 136, 156, 158, 176, 205, 225, 257], "ζ = 1/6*": [32, 47, 62, 71, 87, 102, 111, 115, 129, 135, 146, 160, 183, 209, 233], "ζ = 1/4*": [43, 48, 70, 75, 91, 101, 115, 118, 120, 129, 139, 144, 168, 185, 220], "ζ = 1/3*": [46, 56, 75, 81, 90, 113, 116, 117, 120, 122, 131, 148, 159, 169, 213], "ζ = 1/2": [-20, 43, 65, 70, 81, 88, 96, 113, 119, 137, 143, 158, 180, 186, 229]}, "(0, 0, ζ)": {"ζ = 0": [0, 0, 0, 48, 48, 67, 67, 96, 136, 136, 166, 176, 176, 211, 260], "ζ = 3/8*": [8, 8, 11, 48, 48, 69, 69, 94, 136, 136, 166, 176, 176, 211, 260], "ζ = 3/4*": [13, 13, 22, 48, 48, 76, 76, 92, 135, 135, 167, 175, 175, 212, 260], "ζ = 9/8*": [16, 16, 29, 49, 49, 83, 83, 89, 135, 135, 168, 175, 175, 212, 259], "ζ = 3/2": [17, 17, 32, 49, 49, 85, 85, 88, 134, 134, 168, 175, 175, 213, 259]}}, "density_of_states": {"bin_width_cm-1": 20, "percent_of_modes": [1, 5, 9, 12, 11, 15, 14, 10, 6, 6, 3, 5, 1], "percent_imaginary": 0.5}, "mean_frequency_cm-1": null, "zero_point_energy_meV_per_atom": null, "vibrational_entropy_J_per_K_mol_atoms": null, "isochoric_heat_capacity_J_per_K_mol_atoms": null}, "structure": {"cell": {"a": 3.983, "c": 28.615}, "sites": [["Sb", "3a", 0, 0, 0], ["Sb", "3a", 0, 0, 0.2004], ["Se", "3a", 0, 0, 0.388], ["Se", "3a", 0, 0, 0.5997], ["S", "3a", 0, 0, 0.8189]], "relaxed_in": "r²SCAN+rVV10", "starting_structure": "a calculated one from the Alexandria database"}, "ground_state": {"method": "r²SCAN+rVV10", "program": "our DFT code", "energy_above_hull_meV_per_atom": 47, "magnetic_order": "none"}, "notes_on_the_results": {"notes": ["There are imaginary modes at 2 of the 4 wavevectors that were calculated. The lowest calculated mode is 20i cm⁻¹ at q = (0, 1/2, 1). It has 89% of its kinetic energy on Sb, and moves the atoms mostly along c. Sb moves furthest. So the crystal would probably distort at 0 K, unless zero-point motion prevents it. Heat can make such a structure stable, which harmonic phonons can't show.", "The sums over the modes don't count as values, since they need every mode to be real. With every imaginary mode, which is 0.5% of all, taken as a real one of the same size, the sums over the zone give a mean frequency of 119 cm⁻¹, a zero-point energy of 22.1 meV per atom, and at 298 K an entropy of 42.8 and a heat capacity of 24.1 J/(K·mol of atoms).", "The remaining notes are on the crystal's structure and ground state.", "Another structure of this formula, one from OQMD in space group R-3m, lies 23 meV per atom below the crystal."]}, "run_times": {"this_property": ["Our DFT code, r²SCAN+rVV10 single point (5 atoms, 512 k-points): 16 s on 4 vCPUs (AMD EPYC).", "Our DFT code, r²SCAN+rVV10 single point, 35 runs: from 13 s (5 atoms, 512 k-points) to 45 s (10 atoms, 256 k-points) on 16 vCPUs, summing to 13 min.", "Our DFT code, r²SCAN DFPT permittivity and Born charges with their ground state (5 atoms, 392 k-points, 2,646-point k-mesh for the density and further k-points of its own for the field's response): 70 s on 16 vCPUs (AMD EPYC).", "phonopy, phonon spectrum and thermal properties from given force constants (5 atoms): 2 s on 4 vCPUs (Intel Xeon).", "phonopy, phonon density of states from given force constants (5 atoms): 1 s on 4 vCPUs (Intel Xeon).", "phonopy, phonon dispersion from given force constants (5 atoms): 1 s on 4 vCPUs (Intel Xeon).", "Together these used 3.7 vCPU-hours."]}}